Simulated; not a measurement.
{"formula": "Rb3TlO2", "space_group": "Pmmn", "property": "refractive index and optical absorption", "method": {"name": "r²SCAN+rVV10 by independent particles, moved to HSE06's gap, without excitons, local fields, phonons or spin–orbit coupling", "program": "dft", "known_error": "In our tests on 54 crystals with direct gaps over 1.2 eV, it missed the refractive index measured below the gap by 3% on average, while Abbe numbers were about a quarter too high, and absorption near the edge was often only half the measured."}, "notes": ["If p, d or f levels of Tl form a band edge, spin–orbit coupling mixes them, which can brighten a weak or forbidden transition, though not one that parity forbids, and can shrink the spread between polarisations.", "The onsets share the error of HSE06's gap. In our tests on 150 semiconductors to which it gave 1 to 4 eV, HSE06 missed the measured gap by 0.3 eV on average, and was up to about 1 eV too narrow in ionic ones.", "Coordinates of k are in the reciprocal axes of the conventional cell.", "The remaining notes are on the crystal's structure and ground state.", "The gap in r²SCAN+rVV10 is typically 20 to 30% too narrow, by our tests."], "caution": "Some of these results are doubtful; see the notes after them.", "values": {"refractive_index_at_long_wavelengths": 2.01, "electronic_permittivity": 4.04, "refractive_index_at_589_nm": 1.85, "refractive_index_at_589_nm_by_polarisation": {"along a": 1.24, "along b": 2.2, "along c": 2.1}, "birefringence_at_long_wavelengths": 0.054, "birefringence_at_589_nm": 0.956, "abbe_number": null, "onset_of_direct_absorption_at_1_per_μm_eV": 1.71, "onset_above_band_gap_eV": 0.08, "onset_of_direct_absorption_at_10_per_μm_eV": 1.8, "direct_absorption_at_589_nm_per_μm": 5.1, "efficiency_of_an_ideal_solar_cell_0.5_μm_thick_by_direct_absorption_percent": 26.4}, "structure": {"origin_choice": 2, "cell": {"a": 4.143, "b": 12.452, "c": 6.271}, "sites": [["Rb", "2a", 0.25, 0.25, 0.0671], ["Rb", "4e", 0.25, 0.5101, 0.7573], ["Tl", "2b", 0.25, 0.75, 0.3799], ["O", "4e", 0.25, 0.6207, 0.1406]], "relaxed_in": "r²SCAN+rVV10", "starting_structure": "a calculated one from the Alexandria database"}, "ground_state": {"method": "r²SCAN+rVV10", "program": "dft", "energy_above_hull_meV_per_atom": 0, "magnetic_order": "none"}, "notes_on_the_results": {"notes": ["Every transition is moved up by 0.51 eV, which makes the least direct gap 1.71 eV, as in HSE06. The band gap in HSE06 is 1.63 eV, and without phonons nothing is absorbed between the two.", "The transition across r²SCAN+rVV10's least direct gap, at the zone-boundary point k = (0.5, 0.5, 0), is weak: its Kane energy 2|p|²/m is 0.28 eV, as a mean over polarisations (0.85 along a, 0.00 along b and 0.00 along c). Several states lie at each end, and the Kane energy is summed over those at one end. No transition at that point up to 3.0 eV higher has a mean Kane energy of 1 eV. But absorption is strong just above that gap, so the transition across the least direct gap doesn't describe the edge.", "Some polarisation reaches 1 per μm at 1.71 eV, and at 3.02 eV all of them do, a spread of 1.31 eV. By axis, it is first reached at 1.71 eV along a, 1.78 eV along b and 3.02 eV along c.", "Up to 9 eV, the mean ε₂, smoothed by 0.1 eV, has peaks of 2.3 at 1.8 eV, 0.94 at 2.8 eV, 3.5 at 5.0 eV and 3.4 at 6.5 eV.", "Light of 589 nm lies above the direct gap, so the index there is the real part of a complex one, which we haven't tested and which can change fast with the wavelength. The mean index rises by 0.1371 from 656 to 486 nm, for an Abbe number of 6.2, which doesn't count, since the crystal absorbs at or near those wavelengths.", "The mean indices, the absorption, its onsets and the efficiency are from n and k averaged over the three principal polarisations, whose permittivities are the eigenvalues of the complex tensor. The electronic permittivity is the mean of those eigenvalues in the static limit, and so needn't be the mean index squared. At 589 nm the three polarisations have indices of 1.24, 2.10 and 2.20, and coefficients 4πk/λ of 15, 0.21 and 0.53 per μm. Where the polarisations differ much, a real film or powder can be far from their mean, depending on its grains' size and orientation.", "Sunlight (AM1.5G) offers 24.6 mA/cm² above the band gap of 1.63 eV, of which a film 500 nm thick on a mirror, with no reflection at its front, absorbs 21.6 by direct transitions. With only the radiative loss of a perfect absorber with that gap, a film's efficiency would be 26.4%.", "The remaining notes are on the crystal's structure and ground state.", "The crystal's relaxation began in space group P-1 with 12 atoms in the primitive cell, and ended within 0.03 Å of the higher symmetry of space group Pmmn."]}, "run_times": {"this_property": ["HSE06 single point with band energies (12 atoms, 60 k-points, bands at 4 k-points): 71 s on 32 vCPUs (Intel Xeon).", "r²SCAN+rVV10 single point with independent-particle optics, 2 runs (12 atoms, 60 k-points): 15 s (1 k-point for the optics, 19 empty bands) and 3.0 min (59 empty bands, k·p interpolation between the k-points) on 16 vCPUs (Intel Xeon).", "Together these used 91 vCPU-minutes."]}}